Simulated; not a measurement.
{"formula": "NbNiRhIr", "space_group": "Pmmm", "property": "plasma frequency and Fermi velocity", "method": {"name": "r²SCAN", "program": "The DFT code and BoltzTraP2 26.3.1", "known_error": "In our tests on 28 metals, its plasma frequencies missed the measured ones by 13% in the median and were mostly too high, most of all in the magnets Fe and FeSn, at 1.7 and 2.6 times the measured."}, "notes": ["BoltzTraP2 interpolated the bands from 1458 irreducible k-points. The sums over the Fermi surface are at 300 K, without spin–orbit coupling. The plasma frequency is Drude's, unscreened. All electrons are taken to have one mean free path λ, which isn't calculated. Correlations that make electrons heavier are left out.", "These are the figures of the magnetic order that is given, and can change much with that order.", "The remaining notes are on the crystal's structure and ground state.", "r²SCAN can give a metal moments that are too large, or that the real one lacks, and can choose the wrong order."], "values": {"plasma_frequency_eV": 4.29, "rms_fermi_velocity_1e5_m_per_s": 5.14, "resistivity_times_mean_free_path_1e-16_ohm_m2": 15.0, "lowest_plasma_frequency_eV": 3.85, "highest_plasma_frequency_eV": 4.63, "resistivity_times_mean_free_path_along_best_axis_1e-16_ohm_m2": 13.3, "resistivity_times_mean_free_path_along_worst_axis_1e-16_ohm_m2": 18.7, "spin_polarisation_of_current_percent": -29}, "structure": {"cell": {"a": 3.7, "b": 3.881, "c": 3.876}, "sites": [["Nb", "1a", 0, 0, 0], ["Ni", "1g", 0, 0.5, 0.5], ["Rh", "1f", 0.5, 0.5, 0], ["Ir", "1d", 0.5, 0, 0.5]], "relaxed_in": "r²SCAN", "starting_structure": "a calculated one from the Alexandria database"}, "ground_state": {"method": "r²SCAN", "program": "dft", "energy_above_hull_meV_per_atom": 27, "magnetic_order": "ferromagnetic"}, "notes_on_the_results": {"notes": ["The plasma frequency is 4.63 eV along b, 4.37 along c and 3.85 along a, with a root mean square of 4.29.", "The resistivity times λ is 13.3 × 10⁻¹⁶ Ω m² along b, 14.2 along c and 18.7 along a, with a harmonic mean of 15.0.", "The mean plasma frequency is 2.56 eV for the majority spin and 3.45 eV for the minority spin, which add in squares. In these sums the two spins have 0.10 and 0.27 states per eV and atom, with root-mean-square velocities of 5.88 and 4.84 × 10⁵ m/s. With one relaxation time, the current's spin polarisation is 29%, in favour of the minority spin."]}, "run_times": {"this_property": ["r²SCAN single point with band energies, 6 runs (4 atoms, 4,050 k-points, spin-polarised): from 18 s (bands at 225 k-points) to 23 s (bands at 320 k-points) on 16 vCPUs (AMD EPYC), summing to 2.0 min.", "BoltzTraP2, band interpolation and Boltzmann transport, 3 runs (4 atoms): from 17 s (13 bands, 225 irreducible k-points) to 31 s (14 bands, 1,458 irreducible k-points) on 4 vCPUs (Intel Xeon), summing to 66 s.", "Together these used 37 vCPU-minutes."]}}